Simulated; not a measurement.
{"material": "amorphous Ni₆₅Ti₃₅", "nominal_atomic_percent": {"Ni": 65.0, "Ti": 35.0}, "how_its_cells_were_made": "The learned potential PET-MAD-S 1.6 cooled 6 melts of about 100 atoms (starting temperature 1600 to 1800 K) at 13 to 41 K/ps, with its pressure corrected to DFT's, to 45% of their starting temperature, and then to 300 K in a few ps. VASP, in r²SCAN at one k-point, without spin, then relaxed each glass's atoms and volume at 0 K. So fast a quench leaves more disorder than a real glass has, and the composition may really crystallise or unmix.", "cell": "Number 4 of 5. One cell's values scatter about the glass's.", "atoms_in_the_cell": {"Ni": 65, "Ti": 35}, "structure": {"method": "A learned potential's quench, relaxed in r²SCAN by VASP.", "cubic_cell_side_angstrom": 10.769, "positions_angstrom": {"Ni": [[6.06, 8.34, 9.89], [5.01, 1.54, 6.11], [9.18, 1.09, 7.1], [1.67, 2.66, 1.49], [4.36, 9.29, 2.31], [8.39, 4.38, 1.16], [0.41, 5.34, 5.17], [8.6, 3.12, 8.13], [2.08, 10.42, 9.82], [10.29, 9.71, 6.45], [10.05, 10.38, 3.28], [8.86, 1.33, 9.65], [1.67, 9.79, 5.04], [3.21, 7.12, 2.57], [1.44, 3.26, 5.88], [0.23, 4.58, 1.41], [2.9, 1.84, 10.15], [0.71, 10.44, 1.08], [9.31, 6.32, 6.32], [4.59, 7.53, 0.66], [9.77, 7.95, 8.23], [0.51, 1.57, 10.41], [5.13, 6.14, 9.6], [6.91, 10.65, 10.38], [7.2, 4.36, 3.21], [5.65, 3.45, 7.6], [2.56, 1.21, 6.18], [1.27, 0.83, 3.12], [8.06, 8.53, 6.19], [2.72, 2.59, 3.66], [8.75, 2.44, 3.88], [8.14, 8.96, 3.6], [5.94, 10.35, 4.06], [0.59, 6.17, 9.48], [2.98, 0.4, 1.48], [5.37, 1.92, 10.16], [5.52, 0.58, 1.78], [2.58, 8.81, 0.72], [3.81, 0.55, 8.3], [5.97, 4.15, 0.98], [5.72, 7.98, 6.11], [7.35, 2.37, 6.05], [9.31, 5.44, 8.55], [6.57, 10.51, 6.41], [0.78, 4.46, 7.78], [0.4, 3.18, 3.7], [3.64, 5.1, 1.08], [0.45, 6.64, 2.8], [7.46, 4.9, 7.09], [8.17, 6.77, 2.51], [6.07, 7.95, 3.72], [4.06, 10.14, 6.11], [7.82, 0.41, 2.5], [3.31, 7.77, 6.81], [4.71, 4.1, 3.22], [7.01, 6.4, 0.31], [10.57, 10.49, 8.79], [9.84, 8.43, 1.76], [1.87, 7.22, 4.74], [4.44, 6.14, 4.74], [6.14, 4.25, 5.3], [2.84, 5.64, 8.63], [8.38, 8.39, 10.39], [2.64, 5.36, 6.25], [4.33, 3.98, 9.81]], "Ti": [[10.06, 2.06, 1.89], [9.2, 10.46, 0.57], [4.1, 2.6, 1.43], [0.3, 1.11, 5.23], [0.34, 8.6, 10.17], [1.77, 6.5, 0.76], [2.21, 4.99, 3.39], [1.44, 8.98, 2.83], [6.68, 1.39, 8.28], [6.23, 2.13, 3.76], [3.92, 3.55, 5.4], [5.65, 6.16, 2.4], [4.95, 5.85, 7.19], [3.27, 2.98, 7.9], [3.72, 0.52, 3.86], [3.16, 7.86, 9.28], [0.54, 1.96, 8.03], [7.38, 2.13, 0.79], [4.47, 10.32, 10.58], [3.86, 8.5, 4.5], [8.36, 0.18, 4.99], [6.98, 4.37, 9.54], [7.34, 6.36, 4.99], [8.28, 9.84, 8.33], [0.93, 7.03, 7.11], [5.31, 9.33, 8.01], [7.45, 7.03, 8.22], [6.77, 8.94, 1.52], [9.55, 4.94, 3.36], [10.11, 8.01, 4.63], [9.85, 3.59, 10.09], [9.52, 6.36, 0.33], [9.58, 3.66, 5.99], [1.84, 3.97, 10.14], [1.87, 9.91, 7.48]]}}, "density": {"method": "The volume that VASP's r²SCAN gave after the learned potential's quench.", "known_error": "Against 31 measured amorphous metals it was 3% high on average, and its root-mean-square error in a change was 9%.", "g_per_cm3": 7.3}, "resistivity": {"method": "Calculated by the Kubo–Greenwood formula, in r²SCAN without spin, by our plane-wave PAW DFT code, at 500 eV on a shifted 3×3×3 mesh. The formula's delta function is broadened to a half-width of 0.1 eV at 1/e of its height. The conductivity is averaged over the axes. The structure is VASP's relaxed one, with no thermal motion, so the temperature enters only by the Fermi function. Spin–orbit coupling, localisation beyond the cell, and a real sample's impurities, voids and surfaces are left out.", "known_error": "It narrowly missed our bar on 93 measured amorphous metals with under 40% of Mn, Fe and Co. It was about 10% low on average, and the root-mean-square error of the logarithm was 26% (32% among films), against 53% for one constant. By a split made afterwards, the 71 that are based on transition metals give 21% against 28%, with 83% of clearly different pairs in the right order, where our bar is 85%. All ten that measure over 300 µΩ cm came out at 0.4 to 0.7 of that. Only one of the 93 held nitrogen, and none was a boride or phosphide of an early transition metal.", "cautions": ["Some of these results are doubtful; see the notes after them."], "at_300_k_microohm_cm": 176.0, "at_other_broadenings_microohm_cm": {"0.05 eV": 185.0, "0.2 eV": 177.0, "0.4 eV": 176.0}, "notes_on_the_results": {"cautions": ["In this cell, Bragg reflections are stronger than in most of our glasses, and such partial order can lower the resistivity.", "Among the checked alloys that were calculated at 100 to 200 µΩ cm, one constant did as well as this method (22%), so a small difference from another such alloy may not be real."]}}, "density_of_states": {"method": "Our sums over the same levels, in r²SCAN without spin, by our plane-wave PAW DFT code, each broadened by exp(−x²/s²) with s = 0.15 eV, and counting both spins.", "known_error": "It wasn't checked against measurements. A measured Sommerfeld coefficient is larger than the bare one, by the electrons' coupling to vibrations and spins.", "at_the_fermi_level_per_ev_and_atom": 0.76}, "run_times": ["r²SCAN ground state and Kubo–Greenwood sums in our DFT code (100 atoms): 303 s on 16 vCPUs (AMD EPYC)."]}